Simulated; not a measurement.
{"what": "The passage of one Ni atom through monolayer h-BN with a four-atom hole (one N and its three neighbours).", "series": ["Metals through monolayer h-BN with a four-atom hole (one N and its three neighbours) (the metal changes)", "Ni through openings in monolayer h-BN (the opening changes)"], "method": "Plane-wave PAW DFT in our DFT code, with a smooth cutoff about 510 eV, Gaussian smearing of 0.01 eV, a dipole correction and a search for lower electronic states at each minimum and top. Structures, and every value that names no other method, are from r²SCAN+rVV10 on Γ alone, at its own lattice constant. The values of HSE06+rVV10, rev-vdW-DF2, RPBE are single points at those structures, and not their own minima or saddles. HSE06's rVV10 has our DFT code's own fitted damping. RPBE has no dispersion. VASP 6.6.1 repeated r²SCAN+rVV10's single points with its own PAW datasets, at 600 eV. The periodic cell is neutral, with one guest, and the sheet free-standing, with no substrate, metal film or field. Energies are static, with no zero-point or thermal terms, and with collinear spin and no spin–orbit coupling.", "search": "The learned potential PET-MAD-S 1.6 proposed the structures: it dropped the atom on up to ten spots of each face (or of one, where they're alike) and put it at 16 random places in the sheet, all within 3.1 Å of the defect's middle, and relaxed 1 way through, of which 1 had its minima relaxed in DFT. The minima and tops given here were then relaxed in r²SCAN+rVV10, with every atom free and the cell fixed, the tops by a climbing elastic band. The atom was also dropped into the widest channel, and straight over the potential's best landing, in r²SCAN+rVV10 itself. The path is the lowest over all those hops, which may be joined through copies by symmetry. Hops that looked far lower than the highest weren't climbed. No path was tried on which the atom stays behind in place of one of the sheet's, so a lower route may exist.", "lab_check": "The barriers are unchecked, as we found no measured one for a metal's passage through a known opening. Against related measurements, mostly on supported sheets or bulk crystals, r²SCAN+rVV10 missed two of our marks. Taking a top under the free atom's energy plus 0.3 eV as passable, it gave 4 of 5 reported outcomes (3 of them inferred with DFT's help), but not the only one that was blocked, Au at bilayer silica. For K on graphene it gave a binding 46% (0.46 eV) stronger, and a height just over 7% lower, than those on graphite, against marks of 25% and 7%. It met our marks on 6 bond lengths in graphene's holes (1.2% off on average; 4 are EXAFS fits of N-doped carbon powders) and on adatoms' sites and magnetism (5 of 6 right, but not Co's site).", "known_errors": "The search can miss a lower path or minimum. A second one, with other random starts and twice the effort, moved 5 of 58 random cases' barriers by over 0.1 eV: one down by 0.4 eV (53%), and four up by 8 to 14%. Another learned potential led DFT to a barrier over 0.1 eV lower in 2 of 27 (by 4 to 5%), and to such a deeper minimum in 1 of 28 (by 7% of its binding). Cells about twice as large moved 10 barriers by 0.05 eV on average (1.5% of their mean, but 45% of the smallest), and their binding energies by up to 7%, though the cases that depend most on the k-mesh weren't among them. In 4 cases VASP, on the same structures, differed by up to 0.02 eV in the barrier (at most 8%) and up to 0.13 eV in the binding energy (29% of that one).", "definitions": "A minimum counts if the guest has pulled none of the sheet's atoms from its place and lies within 3.9 Å of the defect's axis, or else only where no other was found. A landing is the lowest such one that an atom dropped from that side relaxed into, which can lie within the sheet, or at which the proposed paths stopped at over 0.5 Å from the middle on that side, if the way from there has the same top. A barrier is the path's top over that landing, so it leaves out the energy to get away again afterwards. The binding energy is the free atom's and the empty sheet's, less that of the deepest minimum that counts, which needn't lie on the path. A height is over the sheet's middle plane, as that lies about the atom. The solid metal is fcc Ni.", "empty_sheet": {"cell": "B33N35", "unstrained_lattice_constant_A": 2.499, "faces_are_alike": true, "widest_straight_channel_radius_to_the_nuclei_A": 2.3, "buckling_A": 0.0, "cell_moment_muB": {"r²SCAN+rVV10": 0.0, "HSE06+rVV10": 0.0, "rev-vdW-DF2": 0.0, "RPBE": 0.0, "r²SCAN+rVV10 in VASP": 0.0}, "highest_filled_and_lowest_empty_level_from_the_upper_vacuum_eV": {"r²SCAN+rVV10": [-5.93, -3.62], "HSE06+rVV10": [-6.51, -3.04]}, "about": "This is the lowest form that was found from starts near the plain cut. One whose atoms have hopped to other sites could be lower.", "largest_move_as_the_opening_relaxed_A": 0.48}, "free_atom_moment_muB": {"r²SCAN+rVV10": 2.0, "HSE06+rVV10": 2.0, "rev-vdW-DF2": 2.0, "RPBE": 2.0, "r²SCAN+rVV10 in VASP": 2.0}, "outcome": "In r²SCAN+rVV10 the opening holds the atom 6.5 eV more tightly than the perfect sheet does, so getting away costs more than passing.", "energies": {"barrier_from_above_eV": {"r²SCAN+rVV10": 0.05, "HSE06+rVV10": 0.05, "rev-vdW-DF2": 0.04, "RPBE": 0.09, "r²SCAN+rVV10 in VASP": 0.05}, "binding_energy_eV": {"r²SCAN+rVV10": 7.11, "HSE06+rVV10": 6.25, "rev-vdW-DF2": 6.02, "RPBE": 5.07, "r²SCAN+rVV10 in VASP": 7.19}, "top_over_the_free_atom_eV": {"r²SCAN+rVV10": -7.06, "HSE06+rVV10": -6.2, "rev-vdW-DF2": -5.99, "RPBE": -4.98, "r²SCAN+rVV10 in VASP": -7.14}, "deepest_minimum_over_the_solid_metal_eV": {"r²SCAN+rVV10": -2.26}, "top_over_the_solid_metal_eV": {"r²SCAN+rVV10": -2.21}, "deepest_minimum_over_an_adatom_on_the_perfect_sheet_eV": {"r²SCAN+rVV10": -6.45, "HSE06+rVV10": -6.02, "rev-vdW-DF2": -4.91, "RPBE": -4.64}, "top_over_an_adatom_on_the_perfect_sheet_eV": {"r²SCAN+rVV10": -6.4, "HSE06+rVV10": -5.97, "rev-vdW-DF2": -4.88, "RPBE": -4.55}}, "agreement": {"barrier_from_above": "The 4 functionals span 0.05 eV, and agree on the sign.", "binding_energy": "The 4 functionals span 2.04 eV (29% of r²SCAN+rVV10's value), and agree on the sign.", "top_over_the_free_atom": "The 4 functionals span 2.08 eV (29% of r²SCAN+rVV10's value), and agree on the sign."}, "landing_from_above": {"height_A": 0.02, "nearest_neighbours_A": {"N": [1.71, 1.87]}, "guest_hirshfeld_moment_muB": 0.55, "guest_bader_charge_e": 1.04, "largest_move_of_a_sheet_atom_A": 0.64, "cell_moment_muB": {"r²SCAN+rVV10": 2.0, "HSE06+rVV10": 2.0, "rev-vdW-DF2": 2.0, "RPBE": 2.0, "r²SCAN+rVV10 in VASP": 2.0}, "highest_filled_and_lowest_empty_level_from_the_upper_vacuum_eV": {"r²SCAN+rVV10": [-5.95, -5.26], "HSE06+rVV10": [-6.52, -5.0]}}, "top_of_the_path": {"height_A": -0.0, "nearest_neighbours_A": {"N": [1.71, 1.87]}, "guest_hirshfeld_moment_muB": 0.54, "guest_bader_charge_e": 1.03, "largest_move_of_a_sheet_atom_A": 0.56, "cell_moment_muB": {"r²SCAN+rVV10": 2.0, "HSE06+rVV10": 2.0, "rev-vdW-DF2": 2.0, "RPBE": 2.0, "r²SCAN+rVV10 in VASP": 2.0}, "highest_filled_and_lowest_empty_level_from_the_upper_vacuum_eV": {"r²SCAN+rVV10": [-5.95, -5.33], "HSE06+rVV10": [-6.56, -5.09]}, "energy_of_bending_the_sheet_alone_eV": 1.0}, "path": {"about": "From above to below, in r²SCAN+rVV10. Energies count from the landing from above, and the images' include the smearing's entropy.", "steps": [{"minimum_eV": 0.0, "height_A": 0.02, "nearest_neighbours_A": {"N": [1.71, 1.87]}}, {"hop": "climbed", "top_eV": 0.05, "images_height_A": [0.02, 0.04, 0.02, -0.0, -0.02], "images_eV": [0.0, 0.01, 0.04, 0.05, 0.0], "images_cell_moment_muB": [2.0, 2.0, 2.0, 2.0, 2.0]}, {"minimum_eV": 0.0, "height_A": -0.02, "nearest_neighbours_A": {"N": [1.71, 1.87]}}], "crosses_this_far_from_the_axis_A": 1.0, "higher_paths_tops_eV": [0.13]}, "structures": {"about": "Cartesian positions in Å, from r²SCAN+rVV10, of the guest and of 24 of the sheet's atoms about its way.", "cell": [[14.996, 0.0, 0.0], [-7.498, 12.987, 0.0], [0.0, 0.0, 14.0]], "empty": ["B -2.51 2.80 0.00", "N -1.40 1.83 0.00", "B 1.17 -3.57 0.00", "N 2.45 -4.28 0.00", "N 0.89 -2.13 0.00", "N 2.29 0.29 0.00", "B 0.00 2.41 0.00", "N 1.40 1.83 0.00", "N 0.00 4.07 0.00", "B 2.09 -1.20 0.00", "N 3.52 -2.03 0.00", "B 3.68 0.77 0.00", "B 2.51 2.80 0.00", "N 3.78 2.18 0.00", "B -3.66 -3.52 0.00", "N -2.45 -4.28 0.00", "N -3.52 -2.03 0.00", "B -3.68 0.77 0.00", "N -2.29 0.29 0.00", "N -3.78 2.18 0.00", "B -1.17 -3.57 0.00", "N 0.00 -4.37 0.00", "B -2.09 -1.20 0.00", "N -0.89 -2.12 0.00"], "landing_from_above": ["Ni -0.26 -0.92 0.00", "B -2.49 2.88 -0.21", "N -1.23 2.28 -0.43", "B 1.21 -3.54 0.05", "N 2.47 -4.29 0.01", "N 1.19 -2.09 0.04", "N 2.56 0.02 -0.29", "B 0.02 2.83 -0.10", "N 1.28 2.21 0.20", "N 0.01 4.31 -0.01", "B 2.43 -1.39 -0.07", "N 3.72 -2.13 -0.06", "B 3.76 0.76 -0.09", "B 2.53 2.87 0.10", "N 3.78 2.18 0.04", "B -3.78 -3.63 0.08", "N -2.52 -4.35 0.10", "N -3.80 -2.20 0.04", "B -3.64 0.69 -0.05", "N -2.40 -0.07 -0.01", "N -3.71 2.14 -0.10", "B -1.26 -3.66 0.08", "N -0.01 -4.33 0.08", "B -2.58 -1.46 0.02", "N -1.36 -2.23 0.05"], "top_of_the_path": ["Ni -0.26 -0.92 0.00", "B -2.51 2.87 -0.06", "N -1.25 2.25 -0.16", "B 1.21 -3.53 -0.06", "N 2.47 -4.28 -0.04", "N 1.19 -2.09 -0.05", "N 2.57 0.02 0.26", "B 0.02 2.81 -0.06", "N 1.31 2.23 -0.02", "N 0.01 4.30 -0.05", "B 2.43 -1.39 0.05", "N 3.72 -2.13 0.05", "B 3.77 0.76 0.10", "B 2.55 2.87 -0.01", "N 3.80 2.18 0.01", "B -3.78 -3.63 0.00", "N -2.52 -4.35 -0.03", "N -3.81 -2.20 0.02", "B -3.66 0.69 0.03", "N -2.41 -0.06 0.04", "N -3.73 2.14 0.01", "B -1.26 -3.66 -0.03", "N -0.01 -4.32 -0.06", "B -2.58 -1.46 0.02", "N -1.36 -2.23 0.00"]}, "run_times": ["relaxation with r²SCAN+rVV10 in our DFT code (2 atoms): 4 s on 8 vCPUs (AMD EPYC).", "starting structures, relaxed by the learned potential PET-MAD-S 1.6 (68 atoms): 63 s on 4 vCPUs (AMD EPYC).", "r²SCAN+rVV10 relaxations in our DFT code, with searches for lower electronic states, 24 runs (68 to 69 atoms): 26 to 621 s each on 16 vCPUs (AMD EPYC, Intel Xeon).", "a search for resting places and paths, by the learned potential PET-MAD-S 1.6 (69 atoms): 184 s on 8 vCPUs (Intel Xeon).", "r²SCAN+rVV10 climbing elastic band in our DFT code, with a search for lower electronic states at its top, 3 runs (69 atoms): 446 to 786 s each on 16 vCPUs (AMD EPYC).", "single points in our DFT code, with searches for lower electronic states, by r²SCAN+rVV10, rev-vdW-DF2, RPBE, 4 runs (1 to 69 atoms): 54 to 615 s each on 16 vCPUs (AMD EPYC, Intel Xeon).", "HSE06+rVV10 single point in our DFT code, started from r²SCAN+rVV10's, with searches for lower electronic states, 4 runs (1 to 69 atoms): 16 to 66 s each on one H200.", "single points in our DFT code, with searches for lower electronic states, by r²SCAN+rVV10 (68 atoms): 225 s on 16 vCPUs (Intel Xeon).", "r²SCAN+rVV10 relaxation of the solid metal in our DFT code (1 atoms): 9 s on 8 vCPUs (AMD EPYC)."]}